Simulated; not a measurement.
{"formula": "Ca2MgIr2", "space_group": "Immm", "property": "electric field gradients and quadrupole couplings", "method": {"name": "r²SCAN", "program": "dft", "known_error": "These runs use the DFT code's usual PAW data, as the ground state did."}, "notes": ["The gradients are for atoms at rest. Vzz is the tensor's principal value of largest size. A coupling is the size of eQVzz/h, for the isotope's tabulated quadrupole moment Q (Stone, IAEA, INDC(NDS)-0833, 2021).", "Spin–orbit coupling is left out, which can move the gradients at and beside Ir. In our tests it moved some heavy elements' by next to nothing, and Bi's in Bi₂Se₃ by over half.", "The gradients are those of the magnetic state, whose order, uneven filling of the orbitals or slight distortion can give a site a gradient or an asymmetry that the structure's symmetry forbids. Where it makes a site's atoms differ, the largest is given. An NQR line leaves out the hyperfine field of that order, which would split it."], "caution": "Some of these results are doubtful; see the notes after them.", "values": {"sites": {"Ca": {"Vzz_1e21_V_per_m2": -3.13, "asymmetry": 0.79, "isotope": "43Ca", "quadrupole_coupling_size_MHz": 3.08, "highest_NQR_line_MHz": 0.617}, "Mg": {"Vzz_1e21_V_per_m2": 3.31, "asymmetry": 0.85, "isotope": "25Mg", "quadrupole_coupling_size_MHz": 15.9, "highest_NQR_line_MHz": 4.32}, "Ir": {"Vzz_1e21_V_per_m2": -18.0, "asymmetry": 0.69, "Vzz_axis": "along b (towards a neighbouring Ir)", "isotope": "191Ir", "quadrupole_coupling_size_MHz": 355, "highest_NQR_line_MHz": 191}}}, "structure": {"cell": {"a": 4.367, "b": 5.547, "c": 8.852}, "sites": [["Ca", "4i", 0, 0, 0.3001], ["Mg", "2b", 0, 0.5, 0.5], ["Ir", "4g", 0, 0.2728, 0]], "relaxed_in": "r²SCAN", "starting_structure": "a calculated one, made by putting other elements into a structure from the Materials Project or the Crystallography Open Database and relaxing it with the learned potential PET-OMat"}, "ground_state": {"method": "r²SCAN", "program": "dft", "energy_above_hull_meV_per_atom": 15, "magnetic_order": "ferromagnetic", "kind_of_order_is_decided_in_this_method": false}, "notes_on_the_results": {"notes": ["By Löwdin's projections in the DFT code, Ir's d orbitals hold 8.35 electrons, and dxy + dx²−y² − (dxz + dyz)/2 − dz² is +0.32, with z along the axis of Vzz. These counts move charge from anions to cations, so they compare only between sites with like neighbours, and to about 0.03 electron. A positive imbalance makes Vzz more positive, but uneven p orbitals, which aren't counted, often outweigh it.", "The gradient at Ir is less sure than the known error says.", "At Ca and Mg, a coarser mesh of k-points may change the gradient by up to a quarter, or by 0.04 × 10²¹ V/m² where it is small.", "Where the asymmetry is near 1, Vzz's sign and axis say little.", "The remaining notes are on the crystal's structure and ground state.", "The magnetic order is undecided, since the lowest states are too close to rank with confidence. DFT often gives a metal weak moments that the real one lacks, so this one's may not be real.", "The moments vanish in a run with spin–orbit coupling, so the magnetic order that is given may exist only without it."]}, "run_times": {"this_property": ["r²SCAN single point with electric field gradients (5 atoms, 4,000 k-points, spin-polarised): 2.5 min on 16 vCPUs (Intel Xeon).", "r²SCAN single point with electric field gradients on a coarser k-mesh as a check (5 atoms, 1,944 k-points, spin-polarised): 2.6 min on 4 vCPUs (Intel Xeon).", "r²SCAN single point (5 atoms, 960 k-points, spin-polarised): 69 s on 4 vCPUs (AMD EPYC).", "Together these used 55 vCPU-minutes."]}}